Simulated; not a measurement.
{"formula": "Ba2SnO4", "space_group": "I4/mmm", "property": "point defect", "of": {"defect": "Gd on Ba's site"}, "method": {"name": "r²SCAN supercell at one k-point, searched from several starting structures in PBEsol, relaxed in VASP, given its energies by single points in our DFT code, corrected for its size, and set against HSE06's band edges, with the 4f electrons of Gd held in the core, as many as Gd³⁺ has, but only in VASP", "program": "VASP 6.6.1 for the supercells' structures, with our DFT code for their energies, our DFT code for the band edges and the permittivity, and pydefect 0.10.1 for the correction", "known_error": "This sort of defect wasn't checked systematically, but donors' levels deeper than 0.1 eV were 0.4 eV from measured ones on average, and anion vacancies' 0.6 eV; any level at which the 4f shell of Gd gains or loses an electron is missing, and so is any charge that needs one; formation energies were 0.5 eV off for Schottky and Frenkel pairs, nearly all in halides, and a like calculation of neutral oxygen vacancies was 0.8 eV off. All those tests but the oxygen vacancies' had VASP's energies for the supercells, and not our DFT code's. The cells weren't relaxed again in our DFT code, which would usually change the energies only slightly. A capture's relaxation and emission peak are more sensitive to that."}, "notes": ["Charges from +1 to −1 were calculated, in a supercell of 63 atoms whose images lie 11.1 Å apart. There, at one k-point, VASP relaxed nine defect structures with PBEsol, and then, with r²SCAN, the best at each charge that the defect held. A relaxation stops, often at its first step in the second functional, once it is predicted to gain under 4 meV more in the first or 8 meV in the second, and that gain is counted. One that runs out of steps may have up to 50 meV left. The size correction (after Kumagai and Oba) uses a static permittivity of 12.9 to 19.6 by axis.", "This Gd has its usual valence at a charge of +1, so at −1 the last electrons may be trapped on the host's atoms beside it. Only the nearest neighbours are listed, so longer bonds may be left out. HSE06 often makes so wide a gap too narrow, by a few tenths of an eV or, in the widest, by over 2 eV, so levels may lie further from one edge or both than is given, and one just inside the true gap may be missed. The edges' error also passes into the formation energies of charged states, and of those with a shallow or localised carrier.", "The remaining notes are on the crystal's structure and ground state.", "The gap in r²SCAN is typically 20 to 30% too narrow, by our tests."], "structure": {"cell": {"a": 4.159, "c": 13.311}, "sites": [["Ba", "4e", 0, 0, 0.3538], ["Sn", "2a", 0, 0, 0], ["O", "4c", 0, 0.5, 0], ["O", "4e", 0, 0, 0.1552]], "relaxed_in": "r²SCAN", "starting_structure": "a measured one from the Crystallography Open Database"}, "values": {"host_band_gap_eV": 4.37, "stable_charges": [1, -1], "transition_levels": [{"charges": "+1/-1", "above_valence_band_eV": 4.01, "below_conduction_band_eV": 0.36}], "formation_energy_with_fermi_level_at_valence_band_top_eV": {"+1": -1.59, "0": 2.57, "-1": 6.44}, "formation_energy_with_fermi_level_in_mid_gap_eV": 0.6, "growth_for_these_energies": {"favours_the_defect": "most", "chemical_potentials_from_elements_at_0_K_eV": {"Gd": -4.51, "Ba": -2.74}, "in_equilibrium_with": ["elemental Sn", "solid Ba₃Sn₂O₇ from the Materials Project", "solid Gd₂O₃ from the Materials Project"]}, "capture_of_a_carrier": {"charge_before": -1, "captures": "hole", "zero_phonon_line_eV": 3.87, "relaxation_energy_eV": 0.79, "mean_phonon_energy_meV": 66, "huang_rhys_factor": 12.1, "classical_barrier_to_nonradiative_capture_eV": 2.98, "emission_peak_if_radiative_eV": 3.07, "emission_width_at_300_K_eV": 0.58}}, "ground_state": {"method": "r²SCAN", "program": "our DFT code", "energy_above_hull_meV_per_atom": 0, "magnetic_order": "none"}, "notes_on_the_results": {"notes": ["Aligned by the mean electrostatic potential, HSE06's valence-band top lies 0.77 eV below r²SCAN's, and its conduction-band bottom 0.16 eV above r²SCAN's, whose gap is 3.44 eV with the supercell's settings. These values leave out spin–orbit coupling, which hardly changes the ground state's gap. Unless it is said below, a deep level stays put while those edges move, so its depth changes by that edge's shift.", "The formation energies and levels are from single points in our DFT code with r²SCAN, at the same k-point, on the structures that VASP relaxed: the perfect cell's and the defect's at charges of +1, 0 and −1. The elements' energies are our DFT code's too, as the chemical potentials are. The structures, the spins, the orbitals that decide which states count and the relaxation that follows a capture are VASP's. So are r²SCAN's own gap and band edges above, and the energy by which the perfect crystal traps a carrier, which therefore compares only roughly with the energies here. In our DFT code, Gd's seven 4f electrons are in the valence, with their spins parallel to any others.", "The level (+1/−1) takes more than one electron at once (negative U), and there the charge 0 lies 0.15 eV higher.", "At a charge of +1, it has 9 O at 2.55 to 2.67 Å, where Ba had 9 O at 2.64 to 2.94 Å. At a charge of −1, it has 7 O at 2.06 to 2.57 Å, where Ba had 9 O at 2.64 to 2.94 Å, and lies 0.4 Å off the site, and one O atom has moved 0.9 Å towards the defect's site.", "At a charge of −1 the defect can capture a hole from the valence-band top, which frees 3.87 eV. The atoms then move, by 2.7 amu^½ Å in mass-weighted distance, and give 0.79 eV to phonons, so the emission peaks at 3.07 eV. Of that relaxation, 0.25 eV is the correction for the cell's size, mostly for the ions' polarisation beyond it. The motion and its forces are only those within the cell. By the forces that set off that motion, the phonons' mean energy is 66 meV, and so the Huang–Rhys factor is 12. That makes the band 0.54 eV wide at half its height in the cold, and 0.58 eV at 300 K. The two states' parabolas cross 3.0 eV up, which is the classical barrier to capture without light. Any error in HSE06's gap passes into these energies. This capture is at the level (0/−1), 3.87 eV above the valence-band top and 0.51 eV below the conduction-band bottom. That isn't among the levels above, since the state at a charge of 0 misses being stable by 0.15 eV where it comes nearest. In that state, with one unpaired electron and 34% of the atoms' spin on one Sn, it has 7 O at 2.13 to 2.64 Å, where Ba had 9 O at 2.64 to 2.94 Å, and lies 0.3 Å off the site, and one O atom has moved 0.8 Å towards the defect's site. Stiff modes rule the phonons' mean energy, so the Huang–Rhys factor is a lower bound. The hole is taken from its band's edge, though by this method it first traps itself in this crystal, by 0.44 eV, which would lower the zero-phonon line by as much. This isn't the light of a transition within Gd's own d or f shells, which wasn't calculated. In our tests in GaN, this method's emission peaks were 0.15 to 0.9 eV too low.", "In VASP the 4f electrons of Gd are held in the core, so any band edge, level or trapping that they would bring is left out.", "O₂ is taken as no richer than at 1000 K and 1 bar, and all else is at 0 K. With the Fermi level less than 1.59 eV above the valence-band top its energy is below zero, so it would form until it had pushed the Fermi level back."]}, "run_times": {"this_property": ["Our DFT code, r²SCAN single point, 5 runs: from 4 s (7 atoms, 72 k-points) to 10 min (63 atoms, 1 k-point, spin-polarised, charged cell) on 4 vCPUs (Intel Xeon), summing to 21 min.", "Our DFT code, HSE06 single point with band energies (7 atoms, 75 k-points, bands at 4 k-points): 42 s on 16 vCPUs (Intel Xeon).", "Our DFT code, r²SCAN single point with band energies (7 atoms, 147 k-points, bands at 4 k-points): 4 s on 4 vCPUs (Intel Xeon).", "Our DFT code, r²SCAN DFPT Γ-point phonons, permittivity and Born charges with their ground state (7 atoms, 72 k-points, 72-point k-mesh for the field's response in a reduced basis): 4.4 min on 4 vCPUs (Intel Xeon).", "pydefect, finite-size charge corrections, 10 runs: 2 to 3 s each on 4 vCPUs (AMD EPYC), summing to 25 s.", "Its runs, timed or not, include those on the perfect crystal, and any on an element, but not those behind its hull of competing phases."]}}